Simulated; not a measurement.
{"formula": "PrNiZn", "space_group": "P-62m", "property": "vacancy", "of": {"defect": "Zn vacancy", "ends_as": "Ni on Zn's site, 2.9 Å from a vacancy of Ni", "charge": 0}, "method": {"name": "r²SCAN supercell, relaxed in a fixed cell", "program": "our DFT code", "known_error": "In 25 pure metals the vacancy's energy was 0.3 eV from the measured one on average and up to 1.1 eV off; no alloy or metallic compound was checked, and of magnetic compounds only two oxides, whose O vacancies were 0.3 and 0.9 eV too high."}, "notes": ["It is in a supercell of 54 atoms that repeats every 10.6 Å.", "The 4f electrons of Pr are held in the core, so their moments are left out, and their number can't change beside a vacancy.", "In the compound the chemical potential of Zn is at most its element's, and wherever it is lower, the vacancy costs less by as much.", "The remaining notes are on the crystal's structure and ground state.", "Pr is calculated as trivalent, with its 4f electrons held in the core, so their moment and levels are left out. Its PAW file is pslibrary's, regenerated with an added f projector that was set by agreement with VASP."], "structure": {"cell": {"a": 7.193, "c": 3.866}, "sites": [["Pr", "3f", 0.416, 0, 0], ["Ni", "1a", 0, 0, 0], ["Ni", "2d", "1/3", "2/3", 0.5], ["Zn", "3g", 0.7724, 0, 0.5]], "relaxed_in": "r²SCAN", "starting_structure": "a calculated one from the Materials Project"}, "values": {"formation_energy_with_its_atom_put_in_its_element_eV": 0.86, "the_same_with_no_atom_moved_eV": 1.64, "element_as": "hcp Zn (space group P6_3/mmc)", "change_of_net_moment_without_4f_moments_muB": 0.0}, "ground_state": {"method": "r²SCAN", "program": "our DFT code", "energy_above_hull_meV_per_atom": 10, "magnetic_order_without_4f_moments": "none"}, "notes_on_the_results": {"notes": ["Relaxing moves the nearest atoms: 4 Ni by between 2.57 Å inwards and 0.02 Å outwards; 2 Zn by 0.02 Å inwards on average. That counts only the distance from the site, and the whole move is up to 3.13 Å. One Ni atom moves into the empty site and leaves its own, so the defect is an antisite, 2.9 Å from a vacancy of Ni. The distances that shorten by 0.4 Å or more, to under 3.6 Å, are 2 Ni–Pr from 5.47 to 3.06 Å, 2 Ni–Ni from 4.58 to 2.41 Å, 1 Ni–Zn from 5.63 to 2.56 Å, 1 Ni–Zn from 4.46 to 2.70 Å and 1 Ni–Ni from 4.15 to 2.79 Å.", "A learned potential (PET-OMat) gave DFT its first guess. It also pushed the atoms around this vacancy to look for other minima, and the lowest that it reached in that way led DFT to the same energy as another starting structure. The potential also relaxed nearby atoms of other elements into the empty site. Only its lowest result was a further starting structure for DFT, with one Ni moved in from 2.9 Å away, though the nearest Ni lies at 2.5 Å. That led to the lowest form. A form with the site still empty could persist behind a barrier, which wasn't calculated. Such a search can miss a still lower form. Also relaxed: the same site from its first guess, 0.61 eV higher (its largest move is Ni's 0.20 Å)."]}, "run_times": {"this_property": ["The learned potential PET-OMat, relaxations of a supercell with a vacancy (53 atoms, 1 defect position): 48 s on 16 vCPUs (AMD EPYC).", "Our DFT code, r²SCAN relaxation in a fixed cell, 2 runs (53 atoms, 3×3×3 k-mesh, 4 steps): 67 to 68 s each on 16 vCPUs (AMD EPYC).", "Our DFT code, r²SCAN single point, 7 runs: from 49 s (9 atoms, 1,050 k-points) to 4.6 min (53 atoms, 175 k-points) on 16 vCPUs (AMD EPYC), summing to 14 min.", "Our DFT code, r²SCAN single point (9 atoms, 162 k-points): 13 s on 4 vCPUs (AMD EPYC).", "Our DFT code, r²SCAN relaxation in a fixed cell, 2 runs (3×3×3 k-mesh, 5 steps): 98 s (53 atoms) and 10 min (54 atoms) on 16 vCPUs (Intel Xeon).", "Our DFT code, r²SCAN single point, 3 runs (53 atoms): from 4.5 min to 9.2 min (both of those: 3×3×3 k-mesh, spin-polarised) on 16 vCPUs (Intel Xeon), summing to 20 min.", "Together these used 13 vCPU-hours.", "Its runs, timed or not, include those on the perfect crystal, but not any shared ones behind its element's energy.", "Besides those, the learned potential PET-OMat, relaxations with an atom of another element moved into the empty site: 8 min on 16 vCPUs (AMD EPYC), for 64 vacancies at once."]}}